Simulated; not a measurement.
{"conductor": "HfN (rock salt)", "space_group": "Fm-3m (225)", "shape": "a free-standing wire along [110]", "atoms_in_the_bare_cut's_repeat": "Hf12N12", "nominal_diameter_nm_at_r²SCAN's_lattice": 1.05, "series": ["The wires of HfN (rock salt) along [110]"], "about": "The ballistic conductance counts the channels that are open along the current, with the atoms at rest. It's the most that this perfect periodic structure could pass, with ideal contacts, and isn't a resistivity: a real line conducts far less once it's longer than a mean free path, and roughness can scatter its surface's states most.", "method": "Plane-wave PAW DFT in VASP, in r²SCAN, PBEsol and RPBE, at 450 eV, with the datasets N and Hf_pv, about 11 Å of vacuum and no dipole correction. The structure is r²SCAN's, and in PBEsol and RPBE it's scaled evenly to that method's own bulk volume, without being relaxed again. The self-consistent run, which gives the work function, has a Gaussian smearing of 0.06 eV, and k-points that span 60 Å or more. In its fixed potential we took the bands and their slopes at 58 k-points in r²SCAN, on a mesh that is 3 times as fine near the Fermi level. Our own script then continued each level linearly across its cell of that mesh, found the chemical potential at 300 K, and averaged the number of open channels over the electrons' energies. The bulk's values are calculated likewise, along the same direction. The nominal diameter and cross-section are those of a cylinder that holds the conductor's atoms at the bulk's mean volume for an atom. The excess energy is at 0 K, over as much of the bulk crystal as its atoms make. 1 fΩ m² is 10⁻¹⁵ Ω m², and one quantum is 77.5 µS.", "structure_found_by": "Of the round cuts of about this diameter through the crystal, we took the one that breaks the fewest bonds for its girth and keeps near the formula, by a count of bonds and not by DFT. It keeps r²SCAN's bulk lattice along its axis, in the shortest repeat. PBEsol relaxed all its atoms, both as cut and from a shaken start with no symmetry. The shaken one ended no lower, to within 8 meV, so r²SCAN then relaxed the other. Longer repeats and other packings weren't searched, so it needn't be the lowest form, and a real wire might reconstruct or break up. r²SCAN's relaxation has 0.1 eV of smearing, and k-points that span 80 Å or more. With those it also tried a start with parallel moments and one with mixed signs. The cell is 0.133 eV lower with moments, so it was relaxed again with them, and the other methods start from those. Each method's final run also started from larger moments, whose state is taken, with no further relaxation, if it's over 3 meV lower. r²SCAN was also searched again with its final run's settings, from parallel and mixed moments, and the lowest settled state is taken if it's over 3 meV lower, in that method alone and with no further relaxation. Another magnetic order may be lower still.", "tests": "Our sums gave free electrons' exact conductance within 1% in one, two and three dimensions, but they can miscount at a node or a small gap, usually upwards, unless the mesh there is very fine. Several metals' bulk conductances are within about 1% of those that a second code, our DFT code, gave by another method, and CoSi's and CuAl2's within 3%. A finer mesh moved most tested bulks' by at most about 1%. In six wires, of Cu, Ru, Mo, NiAl, CoSi and NbAs, a cutoff of 600 eV, 5 Å more vacuum or denser k-points in the self-consistent run moved r²SCAN's conductance by at most 1.3%, its excess energy by 0.2% and its work function by 0.09 eV (2%). Two other settings matter more. ", "lab_check": "The conductance hasn't been checked against measurements. The work functions missed our check, on 24 clean faces of ten elements, in films of 1.5 nm or more, against Derry, Kern and Worth's recommended values (as arXiv:1902.07811 quotes them). On average r²SCAN's were 0.28 eV (5.9%) off, PBEsol's 0.20 eV (4.2%) and RPBE's 0.41 eV (8.7%), mostly too low, where our mark was 5%. Their changes between faces were 38 to 43% off, against a mark of 35%, though about 89% had the right sign.", "doubts": ["Some of these results are doubtful; see the notes after them."], "results": {"r²SCAN": {"ballistic_conductance_along": {"[110]": {"in_quanta_of_2e2_over_h": 3.71, "per_area_of_the_cross_section_per_fOhm_m2": 0.334, "the_bulk's_per_fOhm_m2": 1.15, "over_the_bulk's": 0.289, "quanta_with_the_chemical_potential_shifted_by_eV": {"-0.2": 4.07, "-0.1": 4.09, "+0.1": 3.7, "+0.2": 4.02}, "percent_in_the_up_spin": 40, "conductivity_over_the_bulk's_if_all_states_had_one_lifetime": 0.137}}, "density_of_states_at_the_chemical_potential_per_eV_and_atom_of_the_conductor": 0.178, "the_bulk's_density_of_states": 0.293, "work_function_eV": 3.75, "excess_energy_eV_per_atom": 0.676, "excess_energy_per_nominal_surface_J_m2": 2.48, "moments_in_the_atoms'_spheres_muB": {"least": -0.15, "most": 0.46, "sum": 0.63}}, "PBEsol": {"lengths_scaled_by": 0.9955, "ballistic_conductance_along": {"[110]": {"in_quanta_of_2e2_over_h": 4.31, "per_area_of_the_cross_section_per_fOhm_m2": 0.391, "the_bulk's_per_fOhm_m2": 1.17, "over_the_bulk's": 0.334, "quanta_with_the_chemical_potential_shifted_by_eV": {"-0.2": 5.4, "-0.1": 5.09, "+0.1": 5.17, "+0.2": 4.64}, "percent_in_the_up_spin": 44, "conductivity_over_the_bulk's_if_all_states_had_one_lifetime": 0.158}}, "density_of_states_at_the_chemical_potential_per_eV_and_atom_of_the_conductor": 0.186, "the_bulk's_density_of_states": 0.297, "work_function_eV": 3.8, "excess_energy_eV_per_atom": 0.742, "excess_energy_per_nominal_surface_J_m2": 2.74, "moments_in_the_atoms'_spheres_muB": {"least": -0.01, "most": 0.28, "sum": 0.65}, "another_state_of_the_spins": {"from": "the relaxation's own state, so the values above are from larger starting moments", "the_cell's_energy_over_the_state_above_eV": 0.061, "moments_muB": "none", "conductance_per_area_per_fOhm_m2": {"[110]": 0.654}}}, "RPBE": {"lengths_scaled_by": 1.0108, "ballistic_conductance_along": {"[110]": {"in_quanta_of_2e2_over_h": 4.29, "per_area_of_the_cross_section_per_fOhm_m2": 0.378, "the_bulk's_per_fOhm_m2": 1.13, "over_the_bulk's": 0.334, "quanta_with_the_chemical_potential_shifted_by_eV": {"-0.2": 4.88, "-0.1": 4.91, "+0.1": 4.72, "+0.2": 4.75}, "percent_in_the_up_spin": 44, "conductivity_over_the_bulk's_if_all_states_had_one_lifetime": 0.165}}, "density_of_states_at_the_chemical_potential_per_eV_and_atom_of_the_conductor": 0.173, "the_bulk's_density_of_states": 0.315, "work_function_eV": 3.62, "excess_energy_eV_per_atom": 0.57, "excess_energy_per_nominal_surface_J_m2": 2.05, "moments_in_the_atoms'_spheres_muB": {"least": -0.02, "most": 0.29, "sum": 0.59}}, "PBEsol+SOC": {"no_result": "It's magnetic in PBEsol, and we added spin–orbit coupling only where there are no moments."}}, "agreement_on_the_conductance_per_area": {"[110]": {"range_across_methods_as_percent_of_their_mean": 16, "it_is": "below the bulk's in every method"}}, "inside_the_wire": {"about": "In r²SCAN. The shares of the conductance along [110] weigh each state by its projections on the atoms' spheres, which favour d orbitals.", "a_bond_joins_atoms_of_the_ideal_cut_within_A": 2.7, "percent_of_the_bulk's_bonds_lost": 21, "mean_change_in_a_bond's_length_percent": -1.6, "widest_distance_across_between_nuclei_A": 9.6, "percent_of_atoms_that_lost_a_bond": 58, "percent_of_the_conductance_on_those": 67}, "structure_in_r²SCAN": {"repeat_A": [[3.1866, 0.0, 0.0]], "currents'_directions": {"[110]": [1.0, 0.0, 0.0]}, "atoms_A": [["Hf", 0.0, 4.314, 8.382], ["N", 0.0, 6.074, 9.624], ["N", 1.593, 5.131, 7.028], ["N", 1.593, 3.311, 9.602], ["Hf", 1.593, 7.052, 8.293], ["Hf", 1.593, 5.145, 10.991], ["N", 0.0, 2.48, 7.085], ["Hf", 0.0, 2.128, 11.116], ["Hf", 0.0, 6.165, 5.407], ["Hf", 1.593, 1.533, 8.45], ["Hf", 1.593, 3.453, 5.737], ["N", 0.0, 4.203, 12.193], ["N", 0.0, 7.87, 7.004], ["Hf", 0.0, 7.816, 10.855], ["N", 1.593, 8.882, 9.716], ["N", 1.593, 7.098, 12.24], ["N", 0.0, 0.839, 9.502], ["N", 0.0, 4.213, 4.732], ["N", 1.593, 7.213, 4.677], ["N", 1.593, 1.789, 12.347], ["Hf", 0.0, 9.66, 8.432], ["Hf", 0.0, 6.147, 13.402], ["Hf", 1.593, 3.443, 13.488], ["Hf", 1.593, 8.84, 5.857]], "their_moments_muB": [-0.04, 0.01, 0.0, 0.0, 0.02, 0.02, 0.0, 0.01, 0.01, -0.01, -0.01, -0.01, -0.01, 0.01, 0.0, 0.0, 0.0, 0.0, 0.01, 0.01, 0.45, 0.45, -0.14, -0.14]}, "notes_on_the_results": {"doubts": ["It has moments in r²SCAN, unlike the bulk in these runs. r²SCAN tends to overestimate a metal's moments, so they may be too large or spurious.", "In PBEsol two starts ended in different states of the spins. "]}, "run_times": ["r²SCAN relaxation of a bulk crystal, in VASP, 2 runs (2 atoms): 39 to 47 s each on 16 vCPUs (AMD EPYC, Intel Xeon).", "r²SCAN bands of a bulk crystal, in VASP (2 atoms): 215 s on 16 vCPUs (AMD EPYC).", "PBEsol relaxation of a bulk crystal, in VASP, 2 runs (2 atoms): 14 to 15 s each on 16 vCPUs (AMD EPYC, Intel Xeon).", "PBEsol bands of a bulk crystal, in VASP (2 atoms): 119 s on 16 vCPUs (AMD EPYC).", "RPBE relaxation of a bulk crystal, in VASP, 2 runs (2 atoms): 7 to 13 s each on 16 vCPUs (AMD EPYC).", "RPBE bands of a bulk crystal, in VASP (2 atoms): 96 s on 16 vCPUs (Intel Xeon).", "PBEsol bands with spin–orbit coupling of a bulk crystal, in VASP (2 atoms): 427 s on 16 vCPUs (Intel Xeon).", "PBEsol relaxation of a wire, in VASP, 2 runs (24 atoms): 493 to 818 s each on 32 vCPUs (AMD EPYC, Intel Xeon).", "r²SCAN relaxation of a wire, in VASP, 2 runs (24 atoms): 1,261 to 2,927 s each on 32 vCPUs (AMD EPYC, Intel Xeon).", "r²SCAN single point of a wire, in VASP, 5 runs (24 atoms): 641 to 2,494 s each on 32 vCPUs (AMD EPYC, Intel Xeon).", "r²SCAN bands of a wire, in VASP (24 atoms): 2,661 s on 32 vCPUs (AMD EPYC).", "r²SCAN single point of a bulk crystal, in VASP (2 atoms): 72 s on 16 vCPUs (Intel Xeon).", "PBEsol bands of a wire, in VASP, 2 runs (24 atoms): 701 to 1,430 s each on 32 vCPUs (AMD EPYC).", "PBEsol single point of a wire, in VASP (24 atoms): 288 s on 32 vCPUs (AMD EPYC).", "PBEsol single point of a bulk crystal, in VASP (2 atoms): 35 s on 16 vCPUs (AMD EPYC).", "RPBE bands of a wire, in VASP (24 atoms): 1,469 s on 32 vCPUs (AMD EPYC).", "RPBE single point of a wire, in VASP (24 atoms): 428 s on 32 vCPUs (AMD EPYC).", "RPBE single point of a bulk crystal, in VASP (2 atoms): 36 s on 16 vCPUs (Intel Xeon)."]}